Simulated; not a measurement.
{"formula": "CdZr4(PO4)6", "space_group": "R-3", "property": "lattice thermal conductivity", "of": {"temperature_K": 600}, "method": {"name": "the phonons' Boltzmann equation with three-phonon, four-phonon and isotope scattering, and wave-like tunnelling between branches, on forces from r²SCAN", "program": "The DFT code, phono3py 4.13 and FourPhonon 1.3, with our own scripts for the force constants", "known_error": "In our tests near 300 K, some in PBEsol, crystals that were too anharmonic for this method or had imaginary modes came out at 0.3 to 4 times the measured value."}, "notes": ["The crystal is taken as perfectly ordered, and any mixing of its elements on one kind of site, as in a solid solution, would usually lower the conductivity, and greatly if their masses differ widely.", "An element's sites are numbered in the order in which the structure lists them.", "Wavevectors q are in the reciprocal axes of the conventional cell.", "The remaining notes are on the crystal's structure and ground state.", "The gap in r²SCAN is typically 20 to 30% too narrow, by our tests."], "caution": "Some of these results are doubtful; see the notes after them.", "structure": {"cell": {"a": 8.901, "c": 22.205}, "sites": [["Cd", "3a", 0, 0, 0], ["Zr", "6c", 0, 0, 0.1479], ["Zr", "6c", 0, 0, 0.3643], ["P", "18f", 0.0113, 0.2936, 0.7463], ["O", "18f", 0.0123, 0.1974, 0.8037], ["O", "18f", 0.0259, 0.202, 0.6909], ["O", "18f", 0.028, 0.208, 0.4133], ["O", "18f", 0.0245, 0.8379, 0.9196]], "relaxed_in": "r²SCAN", "starting_structure": "a calculated one from the Materials Project"}, "values": {"conductivity_W_per_m_K": null}, "ground_state": {"method": "r²SCAN", "program": "dft", "energy_above_hull_meV_per_atom": 0, "magnetic_order": "none"}, "notes_on_the_results": {"notes": ["The conductivity isn't settled, since the calculation gives its phonons a mean width of 11.3% of their frequencies, which is too wide for the method, whose limit is 8%. That width may be the method's error, since the crystal has stiff bonds, with phonons up to 1262 cm⁻¹, and where such bonds swing, as in a molecular ion, this method can overstate four-phonon scattering. Without four-phonon scattering, whose calculated rates are unsure once they are so high, the mean width would be 5.4%. The fitted force constants give no imaginary phonon.", "The solution itself came to 1.08 W/(m K), as a mean over directions. That and the figures below may be far off, and count as no values. In our tests, crystals that were too anharmonic mostly came out at 0.4 to 0.9 times their measured conductivities, but CuI at 4 times. The force constants were fitted to the forces in 48 randomly displaced supercells, with Born charges found by perturbation theory with r²SCAN.", "By direction, the solution came to 1.15 W/(m K) in the plane of a and b, and 0.93 along c.", "The heat capacity is 2.46 MJ/(m³ K). In displacements as large as classical thermal motion's, the cubic forces are 18% of the harmonic ones. The strongest bonds set that figure, which says little of a loosely held atom. Over all the modes, most of which carry little heat, the phonons' widths are on average 11.3% of their frequencies, and would be 5.4% without four-phonon scattering. Four-phonon collisions make 40% of the scattering of those that carry the heat.", "Half of the heat is carried by phonons below 72 cm⁻¹, and nine tenths below 358, in a spectrum that reaches 1262 and whose widest gap runs from 661 to 948. Half is carried by free paths of over 0.92 nm, in modes that hold 1.4% of the heat capacity. Half is carried by phonons that are faster than 2.3 km/s, and half by those that live longer than 0.46 ps. These medians follow whichever modes still carry the heat, so more scattering can raise them.", "By frequency, in steps of 50 cm⁻¹ from zero, the shares of the heat are 44, 12, 16, 6, 4, 4, 3, 4 and 2%, with 5% above 450. By branch, counted from the lowest at each wavevector, the first 6 carry 16, 29, 2, 2, 1 and 1%, and the other 99 together 49%.", "These are the 8 modes with the largest shares of the heat on this mesh of 225 wavevectors, each with its number of equivalent wavevectors, its frequency, speed and lifetime, and their joint share: branch 2 at q = (1/5, 0, 0), ×6, 32 cm⁻¹, 3.6 km/s, 5.6 ps, 11.6%; branch 2 at q = (1/5, 0, 1/3), ×6, 37 cm⁻¹, 3.3 km/s, 3.4 ps, 4.7%; branch 2 at q = (0, 1/5, 1/3), ×6, 34 cm⁻¹, 3.1 km/s, 3.5 ps, 4.4%; branch 1 at q = (1/5, 0, 0), ×6, 29 cm⁻¹, 2.8 km/s, 3.1 ps, 3.9%; branch 1 at q = (0, 1/5, 1/3), ×6, 32 cm⁻¹, 3.1 km/s, 2.3 ps, 2.9%; branch 1 at q = (1/5, 0, 1/3), ×6, 35 cm⁻¹, 3.1 km/s, 2.2 ps, 2.7%; branch 1 at q = (0, 0, 1/3), ×2, 18 cm⁻¹, 3.5 km/s, 7.2 ps, 2.4%; branch 2 at q = (0, 0, 1/3), ×2, 18 cm⁻¹, 3.5 km/s, 7.2 ps, 2.4%. The modes nearest Γ also stand for the longer waves that the mesh misses, so their shares, and those of the lowest frequencies, depend on the mesh. The four-phonon rates are sampled at random, so the lifetime and share of a mode that is scattered mostly that way can be far off.", "It would be 25% higher without four-phonon scattering, the same with one isotope of each element, and the same by relaxation times. Tunnelling between modes gives 73% of it, or 0.79 W/(m K), which is left out of the shares of the heat above. Our own correction for the longest sound waves, which phono3py's mesh samples poorly, gives 4% of the conductivity. In grains of 100 nm, whose walls scatter every phonon, it is 1.06 W/(m K), or 98% as much. That includes 0.79 W/(m K) of tunnelling, which was calculated again with the walls' scattering added to the modes' widths. Of the heat in those grains, tunnelling aside, half is carried below 85 cm⁻¹ and nine tenths below 364, and the lowest three branches carry 44%. With tunnelling, the conductivity within such a grain is 1.13 W/(m K) along a, 1.13 along b and 0.92 along c. Tunnelling isn't calculated again for the mean values without four-phonon scattering and with one isotope of each element, but is held at 0.79 W/(m K).", "By the fitted force constants, the lowest optical mode at Γ is 66 cm⁻¹, moving the atoms mostly perpendicular to c, with 81% of its kinetic energy on Cd; and the lowest mode of the waves that double the cell, at q = (1/2, 0, 1/2), is 43 cm⁻¹, with 42% of its kinetic energy on O (13% on O1 and 12% on O4), 24% on Cd, 20% on Zr (15% on Zr2) and 13% on P. A mode can be low because its atoms are heavy, so these shares needn't show which atom is held most loosely.", "At 600 K its phonons are strongly damped. Heat then also shifts their frequencies, which is left out, and can change the value by a third or more. The widths and the four-phonon share may be too high, and the conductivity too low, since the crystal has stiff bonds, with phonons up to 1262 cm⁻¹, and where such bonds swing, as in a molecular ion, this method can overstate four-phonon scattering.", "A separate calculation of its harmonic spectrum, by frozen waves, found no imaginary mode at its own wavevectors."]}, "run_times": {"this_property": ["Drawing of randomly displaced supercells: 3 s on 4 vCPUs (AMD EPYC).", "r²SCAN single point, 52 runs: from 10 s (105 atoms, 2 k-points) to 42 s (140 atoms, 2×2×2 k-mesh) on 16 vCPUs, summing to 18 min.", "r²SCAN DFPT permittivity and Born charges with their ground state (35 atoms, 25 k-points, further k-points of its own for the field's response): 20 s on 16 vCPUs (AMD EPYC).", "phono3py and FourPhonon, phonon Boltzmann transport with three-phonon scattering and randomly sampled four-phonon processes, after a fit of force constants to given forces (35 atoms, 225 three-phonon q-points): 13 min on 16 vCPUs (AMD EPYC).", "Together these used 8.5 vCPU-hours."]}}